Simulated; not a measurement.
{"title": "On fluorinated monoclinic ZrO₂(-111), with 18.0 F per nm², one Zr atom takes 3 I in exchange for the surface's halide", "sort": "ligand exchange", "process": "A model of a step in thermal atomic layer etching. Materials and reagents are varied systematically, so this pair needn't be a known or workable etch.", "surface": "fluorinated monoclinic ZrO₂(-111), with 18.0 F per nm². The reacting atom is one of the top Zr atoms, chosen for its bonds to F. As prepared it has 5 F and 3 O as neighbours, of which 1 F is terminal. But the starting surface here is a rebuilt form that a search found, 0.85 eV below the prepared one in r²SCAN+rVV10, in which the Zr atom has already come out onto the surface, 6.4 Å from its site, and has 6 F as neighbours. An O and an F have also traded sites 8 Å from that atom, which gives 0.2 eV of that gain.", "notation": "Each energy is that of its equation's right side less the left, so it's negative where energy is released. What isn't in square brackets is a gas.", "series": [{"series": "On fluorides and fluorinated surfaces, a metal atom takes 3 I in exchange for the surface's halide", "what_changes": "the surface", "here": "fluorinated monoclinic ZrO₂(-111), with 18.0 F per nm²"}, {"series": "On fluorinated monoclinic ZrO₂(-111), with 18.0 F per nm², one Zr atom takes 3 of an anionic ligand in exchange for the surface's halide", "what_changes": "the ligand", "here": "I"}, {"series": "On fluorinated monoclinic ZrO₂(-111), with 18.0 F per nm², one Zr atom takes one I after another", "what_changes": "their number", "here": 3}], "method": {"slab": "The slab was cut from the bulk crystal, with 3 trilayers, of which the lowest is held. Some of the top layer's O were each exchanged for two F, at places that were sought with the learned potential PET-MAD and ranked in r²SCAN+rVV10. That layer is an oxyfluoride, with about a quarter of the F below the surface. Its back has the same ending, which is held too. For this record DFT relaxed all but the 48 held atoms of the slab's 132 (Zr₃₆O₄₈F₄₈), in a periodic cell of 11.97 by 12.18 Å at 114° (1.33 nm²) that is 30 Å high.", "dft": "Plane-wave PAW DFT in our DFT code, with a cutoff of 570 eV (around which the plane waves fade out), the Γ point alone, Gaussian smearing of 0.02 eV and a dipole correction. Each gas is one molecule in a box, at the same cutoff. Structures were converged on r²SCAN+rVV10's own forces, to 0.03 eV/Å unless a doubt says otherwise, by our optimiser, in which a learned potential only chooses the next point. Each energy is then a single point with a search for lower electronic states, magnetic ones included. The values in HSE06-D3(BJ), rev-vdW-DF2, RPBE and ωB97M-V are such single points on r²SCAN+rVV10's structures, and not those methods' own minima or saddles. RPBE has no dispersion term, so can put a state that dispersion binds, as it does a large adsorbed molecule, far too high.", "search": "Each changed surface was searched with the potential PET-MAD-S 1.6, learned from r²SCAN without spin, with D3(BJ) added, in 432 to 768 relaxations from random starts, short hot dynamics, ligands placed anew and hops of anions. Only forms in which every ligand is whole and bonded to the reacting atom, and no other metal atom has moved by over 1.6 Å, were counted. Those counts include a deeper search, from new starts and with more moves of anions, for the starting surface, the surface with 2 I on its Zr atom and 2 F fewer, the surface with 3 I on its Zr atom and 3 F fewer and the surface without its Zr atom and 4 F. The prepared surface stays the start unless DFT puts another form over 0.1 eV lower. A further search began from a form of the state before that DFT had relaxed. The vacancy was also searched without the limit on moves, which found nothing over 0.1 eV below the given form. More starts were then made from these states' forms and their relatives' (with other ligands, or more or fewer, on this slab or a like one), and most were first relaxed and ranked with a second learned potential. Such a start led DFT to the given form of [the starting surface], [the surface with 2 I on its Zr atom and 2 F fewer], [the surface with 3 I on its Zr atom and 3 F fewer] and [the surface without its Zr atom and 4 F]. This record's counts and times leave out that ranking, and the starts that weren't kept. Molecules' shapes and spins were searched with the learned potential OrbMol-v2. DFT relaxed the lowest one or few of each, and its own lowest is given. A lower form may exist."}, "known_errors": ["This sort missed our check against the temperatures at which chlorosilanes and TiCl₄ begin to etch fluoride powders, which tests only an order. Over 17 cases, the energy of an atom's whole removal from one flat face in r²SCAN+rVV10 put 28 of 38 like pairs (74%) in the measured order, where the mark was 75% and chance gives 50%. Those cases rest on seven slabs, and no other ligand or sort of surface was tested.", "A search with twice the effort and another seed led DFT to a form of one of the changed surfaces over 0.1 eV lower in 11 of 46 repeated cases (by up to 1.33 eV). Those repeats were made without any deeper search. On halides, slabs with 1.5 to 2.1 times the atoms changed 12 cases' energies by 0.076 eV on average (2.1% of their mean size), and by at most 0.22. VASP, on the same structures and where it found the same total moments, changed 26 cases' energies by 0.035 eV on average (1.3% of their mean size), and by at most 0.18. A finer k-mesh changed 24 cases' energies by 0.007 eV on average (0.2% of their mean size), and by at most 0.08.", "With two or more ligands on the atom, one search alone can miss a far lower form. ", "Molecules and crystals passed our check of the changes between like cases, against measured or tabulated enthalpies, which include the vibrations that these energies lack. r²SCAN+rVV10's mean errors, with their shares of the enthalpies' mean size, were 0.17 eV (5%) for 19 sublimations of halides, 0.10 eV (9%) for 13 gaseous dimers and adducts, 0.31 eV (33%) for 9 gas reactions that each exchange two to four F for Cl (half of it from InF₃ alone) and 0.33 eV (35%) for 4 reactions that form gaseous acetylacetonates. In the first two groups its values mostly lie above the enthalpies. On r²SCAN+rVV10's structures the four shares were 4, 8, 50 and 52% in HSE06-D3(BJ); 11, 10, 39 and 46% in rev-vdW-DF2; 43, 42, 41 and 53% in RPBE; 4, 5, 35 and 24% in ωB97M-V.", "Energies are electronic ones, extrapolated to no smearing, with no zero-point, thermal or entropy terms and no spin–orbit coupling. They hold for this slab and coverage, and the slab's size wasn't varied for this case.", "These are differences between minima. No barrier was calculated, nor any decomposition of the ligands, and each gas is the one written molecule, though some would condense or form larger ones."], "values": [{"quantity": "energy to take up the last ligand from its acid", "definition": "[the surface with 2 I on its Zr atom and 2 F fewer] + HI → [the surface with 3 I on its Zr atom and 3 F fewer] + HF", "eV": {"r²SCAN+rVV10": 0.36, "HSE06-D3(BJ)": 0.14, "rev-vdW-DF2": 0.38, "RPBE": 0.55, "ωB97M-V": 0.41}, "agreement": "The 4 methods with dispersion agree on the sign, and span 0.27 eV, or 75% of r²SCAN+rVV10's value. RPBE, without dispersion, has the same sign as r²SCAN+rVV10."}, {"quantity": "energy for the atom to leave with its ligands", "definition": "[the surface with 3 I on its Zr atom and 3 F fewer] → [the surface without its Zr atom and 4 F] + ZrFI₃", "eV": {"r²SCAN+rVV10": 2.49, "HSE06-D3(BJ)": 2.57, "rev-vdW-DF2": 1.96, "RPBE": 0.41, "ωB97M-V": 2.59}, "agreement": "The 4 methods with dispersion agree on the sign, and span 0.63 eV, or 25% of r²SCAN+rVV10's value. RPBE, without dispersion, has the same sign as r²SCAN+rVV10."}, {"quantity": "energy for the atom to leave as its plain halide", "definition": "[the starting surface] → [the surface without its Zr atom and 4 F] + ZrF₄", "eV": {"r²SCAN+rVV10": 2.66, "HSE06-D3(BJ)": 2.46, "rev-vdW-DF2": 2.09, "RPBE": 0.89, "ωB97M-V": 2.71}, "agreement": "The 4 methods with dispersion agree on the sign, and span 0.62 eV, or 23% of r²SCAN+rVV10's value. RPBE, without dispersion, has the same sign as r²SCAN+rVV10."}, {"quantity": "energy of the whole removal from this site", "definition": "[the starting surface] + 3 HI → [the surface without its Zr atom and 4 F] + ZrFI₃ + 3 HF", "eV": {"r²SCAN+rVV10": 3.54, "HSE06-D3(BJ)": 3.08, "rev-vdW-DF2": 3.13, "RPBE": 1.96, "ωB97M-V": 3.76}, "agreement": "The 4 methods with dispersion agree on the sign, and span 0.68 eV, or 19% of r²SCAN+rVV10's value. RPBE, without dispersion, has the same sign as r²SCAN+rVV10."}], "states": {"about": "All of these are r²SCAN+rVV10's, unless a key names another method. An atom's number is its place in the cell, and a bonded neighbour is any atom within about 1.3 times the sum of the covalent radii. A slab's gap and edges are those of the whole thin slab at its k-points, surface states and underside included, so they aren't the material's own. Where a molecule has no bound empty level, its LUMO is a state of its box. The dipole is the whole cell's, and is positive where its positive end is on top. Numbers differ from state to state. Positions are those of the reacting atom, its ligands and their bonded neighbours, or of the atoms around a vacancy, with the vacuum along +z.", "each": [{"state": "the starting surface", "formula": "Zr₃₆O₄₈F₄₈", "other_starts_relaxed_by_dft_lie_higher_by_eV": [0.19, 0.33, 0.33, 0.37, 0.37, 0.43, 0.43, 0.85], "bonded_neighbours_Å": {"Zr112": "F128 1.89, F131 1.89, F95 1.90, F124 2.22, F130 2.22, F127 2.24"}, "bonds_that_tie_it_to_the_surface_Å": {"Zr112": [2.22, 2.22, 2.24]}, "bader_charges_e": {"Zr112": 2.82}, "gap_eV": {"r²SCAN+rVV10": 4.6, "HSE06-D3(BJ)": 5.74}, "band_edges_from_the_vacuum_eV": {"r²SCAN+rVV10": {"highest_filled": -9.79, "lowest_empty": -5.18}, "HSE06-D3(BJ)": {"highest_filled": -10.65, "lowest_empty": -4.91}}, "dipole_e_Å": -0.2, "positions_Å": "F95 0.27 -3.77 18.82; Zr112 -0.48 -2.16 18.16; F124 -1.20 -0.70 16.65; F127 0.88 -2.41 16.40; F128 -1.99 -1.82 19.26; F130 -1.85 -3.40 16.92; F131 0.73 -0.84 18.77"}, {"state": "the surface with 2 I on its Zr atom and 2 F fewer", "formula": "Zr₃₆O₄₈I₂F₄₆", "other_starts_relaxed_by_dft_lie_higher_by_eV": [0.19, 0.37, 0.37, 0.41, 0.65, 1.57, 1.58, 1.9, 1.9], "bonded_neighbours_Å": {"Zr111": "F129 1.88, F128 2.20, F123 2.20, F125 2.24, I132 2.72, I131 2.73"}, "bonds_that_tie_it_to_the_surface_Å": {"Zr111": [2.2, 2.2, 2.24]}, "ligands'_bonds_to_metal_atoms_Å": ["I: I131–Zr111 2.73", "I: I132–Zr111 2.72"], "rise_from_its_starting_place_Å": 0.01, "bader_charges_e": {"Zr111": 2.49, "I131": -0.52, "I132": -0.51, "sum over the ligands": -1.03}, "gap_eV": {"r²SCAN+rVV10": 2.06, "HSE06-D3(BJ)": 2.74}, "dipole_e_Å": -0.18}, {"state": "the surface with 3 I on its Zr atom and 3 F fewer", "formula": "Zr₃₆O₄₈I₃F₄₅", "other_starts_relaxed_by_dft_lie_higher_by_eV": [0.18, 0.18, 0.22, 0.27, 0.28, 1.69, 1.76, 1.76, 2.18], "bonded_neighbours_Å": {"Zr111": "F123 2.19, F128 2.21, F125 2.25, I132 2.71, I130 2.72, I131 2.72"}, "bonds_that_tie_it_to_the_surface_Å": {"Zr111": [2.19, 2.21, 2.25]}, "ligands'_bonds_to_metal_atoms_Å": ["I: I130–Zr111 2.72", "I: I131–Zr111 2.72", "I: I132–Zr111 2.71"], "rise_from_its_starting_place_Å": 0.03, "bader_charges_e": {"Zr111": 2.29, "I130": -0.48, "I131": -0.5, "I132": -0.49, "sum over the ligands": -1.47}, "gap_eV": {"r²SCAN+rVV10": 1.9, "HSE06-D3(BJ)": 2.56}, "band_edges_from_the_vacuum_eV": {"r²SCAN+rVV10": {"highest_filled": -6.99, "lowest_empty": -5.1}, "HSE06-D3(BJ)": {"highest_filled": -7.38, "lowest_empty": -4.82}}, "dipole_e_Å": -0.14, "positions_Å": "Zr111 -0.54 -2.09 18.19; F123 -1.22 -0.69 16.64; F125 0.83 -2.34 16.42; F128 -1.80 -3.36 16.89; I130 1.01 -0.12 19.24; I131 0.63 -4.31 19.26; I132 -2.79 -1.75 19.66"}, {"state": "HI", "formula": "HI", "bonded_neighbours_Å": {"H1": "I2 1.61"}, "bader_charges_e": {"H1": -0.06, "I2": 0.06}}, {"state": "HF", "formula": "HF", "bonded_neighbours_Å": {"H1": "F2 0.92"}, "bader_charges_e": {"H1": 0.72, "F2": -0.72}}, {"state": "the surface without its Zr atom and 4 F", "formula": "Zr₃₅O₄₈F₄₄", "other_starts_relaxed_by_dft_lie_higher_by_eV": [0.06, 0.09, 0.1, 0.12, 0.15, 1.17, 1.21, 1.3, 1.33, 1.37], "bonded_neighbours_Å": {"F123": "Zr105 1.89", "F126": "Zr111 1.89", "F121": "Zr102 1.89", "Zr105": "F123 1.89, F99 2.23, O92 2.12, O109 2.15, O89 2.19, O86 2.23, O79 2.25", "F124": "Zr106 1.90", "Zr112": "F127 1.88, F117 2.12, F100 2.24, F114 2.41, O85 2.06, O109 2.15, O89 2.16", "Zr106": "F124 1.90, F119 2.19, O88 2.11, O108 2.13, O85 2.16, O91 2.25, O80 2.30"}, "gap_eV": {"r²SCAN+rVV10": 4.55, "HSE06-D3(BJ)": 5.69}, "dipole_e_Å": 0.01, "positions_Å": "Zr105 8.45 9.46 14.56; Zr106 14.61 13.20 14.60; Zr112 11.37 10.92 15.24; F121 5.50 10.90 16.69; F123 8.24 9.57 16.44; F124 14.81 12.93 16.47; F126 4.81 7.33 17.01"}, {"state": "ZrFI₃", "formula": "ZrI₃F", "bonded_neighbours_Å": {"Zr1": "F2 1.87, I3 2.70, I5 2.70, I4 2.70"}, "bader_charges_e": {"Zr1": 2.18, "F2": -0.66, "I3": -0.51, "I4": -0.51, "I5": -0.51}, "homo_lumo_gap_eV": {"r²SCAN+rVV10": 3.68, "HSE06-D3(BJ)": 4.3}, "positions_Å": "Zr1 8.28 7.87 7.95; F2 8.00 6.22 8.78; I3 8.28 9.80 9.84; I4 6.31 8.31 6.17; I5 10.67 7.82 6.69"}, {"state": "ZrF₄", "formula": "ZrF₄", "bonded_neighbours_Å": {"Zr1": "F5 1.90, F3 1.90, F2 1.90, F4 1.90"}, "bader_charges_e": {"Zr1": 2.75, "F5": -0.69}}]}, "run_times": ["r²SCAN+rVV10 relaxation in our DFT code, with the learned potential PET-MAD choosing the steps, 58 runs (127 to 132 atoms): 41 to 383 s each on 16 vCPUs (AMD EPYC, AMD EPYC 9755, Intel Xeon).", "r²SCAN+rVV10 single point in our DFT code, with a search for lower electronic states, 58 runs (127 to 132 atoms): 79 to 490 s each on 16 vCPUs (AMD EPYC, AMD EPYC 9755, AMD EPYC 9R45, Intel Xeon, Intel Xeon 6975P-C).", "search for low forms with the learned potential PET-MAD and D3(BJ), 15 runs (127 to 132 atoms): 862 to 5,855 s each on 16 vCPUs (AMD EPYC, Intel Xeon).", "search for low forms with the learned potential PET-MAD and D3(BJ), 2 runs (132 atoms): 2,909 to 4,368 s each on 32 vCPUs (AMD EPYC, Intel Xeon).", "rev-vdW-DF2 single point in our DFT code, with a search for lower electronic states, 5 runs (127 to 132 atoms): 92 to 159 s each on 16 vCPUs (AMD EPYC 9755).", "RPBE single point in our DFT code, with a search for lower electronic states, 5 runs (127 to 132 atoms): 79 to 138 s each on 16 vCPUs (AMD EPYC 9755).", "HSE06-D3(BJ) single point in our DFT code, with a search for lower electronic states, 5 runs (127 to 132 atoms): 18 to 25 s each on one H100.", "ωB97M-V single point in our DFT code, with a search for lower electronic states, 5 runs (127 to 132 atoms): 43 to 52 s each on one H100.", "search for a molecule's low forms with the learned potential OrbMol-v2, 4 runs (2 to 5 atoms): 9 to 16 s each on 8 vCPUs (AMD EPYC, Intel Xeon).", "r²SCAN+rVV10 relaxation of a molecule in our DFT code, with the learned potential OrbMol-v2 choosing the steps, 4 runs (2 to 5 atoms): 12 to 30 s each on 16 vCPUs (AMD EPYC, Intel Xeon).", "r²SCAN+rVV10 single point of a molecule in our DFT code, with a search for lower electronic states, 4 runs (2 to 5 atoms): 32 to 110 s each on 8 vCPUs (AMD EPYC, AMD EPYC 9755).", "rev-vdW-DF2 single point of a molecule in our DFT code, with a search for lower electronic states, 4 runs (2 to 5 atoms): 18 to 56 s each on 8 vCPUs (AMD EPYC, AMD EPYC 9755).", "RPBE single point of a molecule in our DFT code, with a search for lower electronic states, 4 runs (2 to 5 atoms): 9 to 17 s each on 8 vCPUs (AMD EPYC, AMD EPYC 9755).", "HSE06-D3(BJ) single point of a molecule in our DFT code, with a search for lower electronic states, 2 runs (2 atoms): 19 to 23 s each on 8 vCPUs (AMD EPYC).", "ωB97M-V single point of a molecule in our DFT code, with a search for lower electronic states, 2 runs (2 atoms): 66 to 90 s each on 8 vCPUs (AMD EPYC).", "HSE06-D3(BJ) single point of a molecule in our DFT code, with a search for lower electronic states (5 atoms): 64 s on 16 vCPUs (AMD EPYC 9755).", "ωB97M-V single point of a molecule in our DFT code, with a search for lower electronic states (5 atoms): 149 s on 16 vCPUs (AMD EPYC 9755).", "HSE06-D3(BJ) single point of a molecule in our DFT code, with a search for lower electronic states (5 atoms): 12 s on one H200.", "ωB97M-V single point of a molecule in our DFT code, with a search for lower electronic states (5 atoms): 14 s on one H200."]}